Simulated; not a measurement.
{"formula": "InSnVBr6", "space_group": "P312", "property": "orbital make-up of the electronic states", "method": {"name": "r²SCAN+U+rVV10 (U = 1 eV on V), with Löwdin's projections of the states", "program": "our DFT code", "known_error": "In our tests on eleven compounds of Cr to Ni, VASP's U, which acts on other orbitals than our DFT code's, gave the d states 1 to 9 points more of the valence edge, in one made the lowest empty state another band's, and moved the d states' centre up by up to 0.4 eV and the anion's p down by up to 0.6 in the five where those were compared, while another choice of orbitals often changes a share by 10 to 60% of itself."}, "notes": ["Our DFT code projects the states on free atoms' orbitals, made orthogonal by Löwdin's method, and our own script averages over energy, so counts and shares are approximate.", "A shell's centre is the mean energy of the middle 80% of its filled states, over all its element's atoms, and its marks are the means around their 10% and 90% points. Its count includes its share of the bonds, so a formally empty shell has one too.", "Energies are from the valence-band top, and states are counted down to −17 eV. A shell may have gaps between its marks, so its centre is a mean and needn't be a level. Weight in a distant band can pull a mark far out, and the centre too.", "The U lowers the filled states of the shell that it acts on and raises the empty ones, so these figures depend on its size.", "The shares of the highest filled and the lowest empty state are means over any states that are degenerate with them. Those within 0.3 eV can differ, since a flatter band nearby can outweigh that state.", "The rest of the states lies in shells that aren't named, such as most elements' outer s, or in no orbital, as between the atoms. Most metals' empty p shells aren't projected on, so their neighbours' counts and shares take in part of that weight.", "These states are calculated without spin–orbit coupling, which would split Br 4p, In 5p and Sn 5p.", "The remaining notes are on the crystal's structure and ground state.", "In our tests on five chlorides and bromides, the gap in r²SCAN with a U was up to 1.5 eV too narrow.", "r²SCAN+U+rVV10 can choose the wrong magnetic order, or give one to a crystal that really has none."], "caution": "The crystal's structure or ground state is in some doubt; see the notes after the results.", "structure": {"cell": {"a": 7.031, "c": 6.79}, "sites": [["In", "1a", 0, 0, 0], ["Sn", "1d", "1/3", "2/3", 0.5], ["V", "1f", "2/3", "1/3", 0.5], ["Br", "6l", 0.3747, 0.0225, 0.7258]], "relaxed_in": "r²SCAN+U+rVV10 (U = 1 eV on V)", "starting_structure": "a calculated one from the Alexandria database"}, "values": {"filled_shells": {"In 5s": {"electrons_per_atom": 1.9, "centre_eV": -2.79, "lower_mark_eV": -5.4, "upper_mark_eV": -0.5}, "In 5p": {"electrons_per_atom": 0.9, "centre_eV": null, "lower_mark_eV": null, "upper_mark_eV": -2.2}, "Sn 5s": {"electrons_per_atom": 1.7, "centre_eV": -6.02, "lower_mark_eV": -9.5, "upper_mark_eV": -0.4}, "Sn 5p": {"electrons_per_atom": 1.6, "centre_eV": null, "lower_mark_eV": null, "upper_mark_eV": -2.8}, "V 3d": {"electrons_per_atom": 3.6, "centre_eV": -1.5, "lower_mark_eV": -3.9, "upper_mark_eV": -0.5}, "Br 4p": {"electrons_per_atom": 5.4, "centre_eV": -3.16, "lower_mark_eV": -4.8, "upper_mark_eV": -1.7}}, "shares_within_0.3_eV_of_the_valence_band_top_percent": {"Br 4p": 50, "Sn 5s": 20, "In 5s": 15, "V 3d": 11, "In 5p": 1, "Sn 5p": 1, "the rest": 2}, "shares_within_0.3_eV_of_the_conduction_band_bottom_percent": {"Br 4p": 48, "Sn 5s": 22, "V 3d": 21, "In 5s": 4, "In 5p": 3, "the rest": 2}, "shares_of_the_highest_filled_state_percent": {"Br 4p": 51, "In 5s": 24, "Sn 5s": 18, "V 3d": 2, "Sn 5p": 1, "In 5p": 1, "the rest": 3}, "shares_of_the_lowest_empty_state_percent": {"Br 4p": 47, "V 3d": 24, "Sn 5s": 23, "In 5p": 4, "the rest": 2}}, "ground_state": {"method": "r²SCAN+U+rVV10", "program": "our DFT code", "energy_above_hull_meV_per_atom": 118, "magnetic_order": "antiferromagnetic"}, "notes_on_the_results": {"notes": ["Part of In 5p lies far down, among the s bands, which pull its lower mark down to −15.5 eV, and can pull its centre too, which comes out at −5.73 eV, so neither is given as a value.", "Part of Sn 5p lies far down, among the s bands, which pull its lower mark down to −15.4 eV, and can pull its centre too, which comes out at −5.83 eV, so neither is given as a value.", "The remaining notes are on the crystal's structure and ground state.", "The electrons with a U may settle in several states, and this is the lowest that a search found in this cell."]}, "run_times": {"this_property": ["Our DFT code, r²SCAN+U+rVV10 single point with density of states (18 atoms, 75 k-points, 324-point k-mesh for the density of states, spin-polarised): 4.2 min on 16 vCPUs (Intel Xeon)."]}}